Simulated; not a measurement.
{"material": "amorphous SiO₂/largely crystalline HfO₂ with an oxide layer of 75% Ba and 25% Cs", "family": "dipole layers between amorphous silica and largely crystalline hafnia", "design": {"dopant": "Ba", "codopant": "Cs", "share": 25}, "added_cations_1e14_per_cm2": {"Ba": 5.44, "Cs": 1.81}, "method": "Learned potentials made this structure. NEP89 quenched the two films, and PET-MAD relaxed them, and then, with every mass set to 25 u, melted the middle of the stack at 5000 K, held it at 3200 K for 4.5 ps, cooled it to 1400 K in 9 ps and then to 100 K, and relaxed it. r²SCAN at 500 eV (PAW, Γ point, dipole correction) then relaxed it for up to 12 steps, towards 0.12 eV/Å. Atoms tagged 0 stayed where the potentials put them, and those tagged 2 moved as one body. The undoped stacks' and crystalline oxides' values were calculated beforehand in the DFT code, with the same PAW files. A threshold shift is the vacuum step of a blank, which is the same stack with a layer of HfO₂, less this stack's.", "check_against_measurements": "This method missed its check: for six elements, differences between mean shifts were 0.32 V off, where 0.25 was allowed and predicting no change gives 0.44. That supports a large change's direction, and not its size. The other quantities are unchecked. No measured shift was compared for Ba. No measured shift was compared for Cs.", "limits": "There is no silicon channel, gate metal or fixed charge, and the layer was put at the interface by hand. The potentials have no explicit long-range electrostatics. PET-MAD's energies favour large dipoles more than r²SCAN's do, so it probably exaggerates differences between layers. The slab's free faces can set its gap. The melt's height is fixed by an assumed volume for each oxide, which the added thickness mostly repeats.", "note": "This is one small glass. Its step scatters from glass to glass by 0.6 to 1.2 V, depending on the layer, so only the mean of many is a prediction. A state's shares are as the DFT code divides it among the atoms, and another division would give other shares.", "zero_of_the_shifts": "The blank only adds HfO₂ to HfO₂, which should shift nothing, yet its vacuum step lies 0.26 ± 0.05 V from that of the stack with no layer, for an unknown cause. So the zero of these shifts is unsure by about that much, and those from the blank were mostly more negative than the measured ones.", "threshold_shift_of_all_cells_V": {"mean": -1.542, "standard_error": 0.089, "cells": 127, "mean_from_the_stack_with_no_layer": -1.273}, "r2SCAN": {"vacuum_step_hafnia_less_silica_eV": 0.453, "slab_gap_eV": 3.408, "highest_filled_state_shares": {"O": 0.94, "Si": 0.0, "Hf": 0.05, "Cs": 0.0, "Ba": 0.01}, "lowest_empty_state_shares": {"O": 0.62, "Si": 0.35, "Hf": 0.0, "Cs": 0.01, "Ba": 0.03}, "threshold_shift_V": -2.071, "largest_force_left_eV_per_angstrom": 0.09, "dopants": {"Ba": {"effective_coordination_number": 5.44, "oxygen_bond_angstrom": 2.691, "share_of_its_oxygens_on_Si": 0.56, "share_of_its_oxygens_on_Hf": 0.52}, "Cs": {"effective_coordination_number": 6.37, "oxygen_bond_angstrom": 3.128, "share_of_its_oxygens_on_Si": 0.71, "share_of_its_oxygens_on_Hf": 0.36}}, "Si_O_Si_bridges": 42, "oxygens_on_one_Si": 12, "O_O_bonds": 0}, "structure_from_the_learned_potentials": {"cell_angstrom": [10.5, 10.5, 30.0], "elements": "O O O O O O Si Si O Si Si O Si Si O O O Si O O O O O Si O Si O O O O O O Si O O Si Si Si O Si O O O O Si O O O Si O O Si Si Si O Si O O O Si O Si O O O Si O O O Si O O O Hf O Hf O O Hf O O O O O Hf Hf O O O O O O Hf O Hf O O O O Hf O O O O O O Hf Hf Hf Hf O O Hf O O O Hf Hf O O O Hf O O O Hf Hf Hf O Hf O O O Hf Hf O O Hf O O O O O Hf O Cs O O O Cs O O Ba Ba Ba Ba Ba O Ba", "tags": "010010110101110000001111100001100101110110010101000011100010001111111111211221122212122212112112111122211112121122222122212122222121121112112111111111111111111", "positions_angstrom": [[6.141, 8.973, 7.439], [7.85, 7.132, 12.16], [9.391, 1.949, 9.199], [10.166, 5.298, 6.393], [1.142, 7.997, 10.101], [6.963, 2.756, 8.552], [8.346, 3.191, 9.342], [9.808, 1.048, 12.748], [1.742, 6.793, 5.621], [4.668, 9.399, 10.718], [8.683, 5.002, 6.999], [9.109, 0.408, 11.336], [4.74, 6.142, 14.54], [1.268, 1.152, 17.74], [5.403, 3.307, 6.594], [3.148, 7.397, 7.798], [1.824, 9.548, 8.122], [3.17, 6.574, 6.393], [3.683, 3.306, 8.572], [4.172, 9.455, 9.188], [5.132, 0.423, 11.166], [7.316, 4.277, 13.379], [9.863, 4.725, 12.684], [2.396, 3.876, 9.544], [5.882, 8.393, 11.042], [0.199, 6.823, 6.143], [8.494, 9.266, 6.715], [4.538, 7.1, 5.665], [6.724, 8.22, 5.144], [5.324, 3.166, 10.697], [3.432, 8.737, 11.544], [7.877, 6.436, 6.778], [0.592, 8.653, 8.709], [1.909, 2.404, 10.085], [10.077, 9.801, 9.193], [9.049, 0.416, 9.712], [1.804, 8.812, 11.425], [4.858, 1.958, 11.704], [7.638, 0.006, 8.953], [8.613, 3.753, 12.53], [5.581, 6.665, 15.836], [3.407, 5.007, 6.645], [8.854, 4.558, 8.573], [4.935, 4.49, 14.353], [5.357, 8.448, 6.082], [3.176, 6.436, 14.684], [4.016, 9.436, 6.424], [3.281, 1.91, 12.149], [8.147, 7.855, 5.933], [7.968, 3.675, 6.314], [6.979, 1.038, 6.606], [7.304, 10.127, 7.427], [1.883, 1.506, 11.404], [5.035, 4.72, 10.117], [5.645, 2.202, 13.103], [4.506, 4.257, 7.56], [0.11, 7.644, 7.545], [5.345, 5.358, 8.474], [3.441, 4.824, 10.54], [3.329, 9.028, 7.873], [9.567, 7.525, 5.165], [6.842, 2.643, 6.942], [8.232, 3.647, 10.893], [9.977, 0.07, 13.968], [1.624, 10.422, 11.156], [6.15, 3.396, 14.135], [1.165, 4.813, 9.352], [10.394, 2.584, 20.877], [5.961, 5.725, 10.932], [6.31, 7.012, 11.876], [1.195, 8.052, 12.668], [0.662, 1.913, 12.372], [10.308, 3.597, 24.854], [3.335, 9.268, 19.408], [8.556, 8.115, 19.088], [10.306, 10.288, 23.329], [5.056, 9.169, 23.042], [6.838, 5.287, 21.229], [5.031, 6.621, 20.668], [5.056, 6.447, 22.842], [5.057, 3.918, 23.032], [6.804, 3.598, 24.852], [2.185, 1.318, 16.448], [8.556, 9.173, 23.036], [5.053, 1.522, 20.681], [6.806, 5.036, 23.322], [10.309, 6.404, 24.794], [10.304, 1.154, 24.806], [6.829, 2.609, 21.075], [1.555, 9.168, 23.037], [10.235, 5.251, 21.21], [3.288, 5.392, 21.121], [1.555, 7.695, 24.426], [3.284, 2.611, 20.654], [1.691, 1.503, 20.839], [8.557, 3.922, 23.04], [5.364, 6.87, 13.2], [2.104, 0.565, 19.049], [8.542, 5.317, 19.164], [6.784, 9.312, 19.451], [5.064, 1.196, 22.845], [8.556, 6.45, 22.84], [3.303, 8.844, 24.856], [6.817, 0.07, 21.164], [10.238, 7.786, 20.977], [3.249, 0.058, 21.223], [6.833, 4.033, 19.601], [1.556, 2.448, 24.431], [8.523, 6.712, 20.708], [5.056, 7.697, 24.429], [1.172, 5.44, 19.099], [0.773, 2.632, 18.302], [10.308, 5.034, 23.323], [3.307, 6.401, 24.798], [1.561, 6.445, 22.84], [10.304, 8.845, 24.853], [3.306, 10.282, 23.328], [5.088, 8.426, 16.736], [6.805, 6.404, 24.797], [6.806, 8.846, 24.855], [8.557, 1.202, 22.845], [10.169, 9.272, 19.483], [1.558, 3.915, 23.036], [4.66, 9.578, 15.245], [3.307, 3.595, 24.853], [3.307, 5.034, 23.323], [8.555, 7.7, 24.424], [5.058, 2.45, 24.427], [3.309, 1.153, 24.797], [8.542, 1.469, 20.728], [1.552, 1.195, 22.848], [6.777, 7.815, 20.892], [1.445, 8.349, 19.272], [6.806, 10.288, 23.33], [10.197, 4.086, 19.51], [8.494, 2.82, 19.065], [5.409, 5.408, 19.103], [8.557, 2.45, 24.431], [5.104, 8.06, 18.981], [8.449, 0.145, 19.219], [6.811, 1.155, 24.805], [10.353, 0.046, 21.073], [0.116, 10.489, 17.616], [1.548, 6.698, 20.685], [6.658, 9.552, 17.306], [7.027, 9.816, 13.56], [3.339, 7.823, 20.821], [6.597, 2.695, 15.497], [3.289, 9.018, 17.394], [8.445, 6.03, 15.841], [5.441, 2.688, 18.936], [5.019, 0.088, 19.272], [1.927, 9.379, 15.069], [4.714, 1.232, 16.717], [1.933, 5.462, 12.772], [3.301, 4.185, 18.521], [8.442, 1.151, 16.801], [8.756, 2.245, 13.118], [9.597, 6.244, 10.585]]}, "structure_after_r2SCAN": {"cell_angstrom": [10.5, 10.5, 30.0], "elements": "O O O O O O Si Si O Si Si O Si Si O O O Si O O O O O Si O Si O O O O O O Si O O Si Si Si O Si O O O O Si O O O Si O O Si Si Si O Si O O O Si O Si O O O Si O O O Si O O O Hf O Hf O O Hf O O O O O Hf Hf O O O O O O Hf O Hf O O O O Hf O O O O O O Hf Hf Hf Hf O O Hf O O O Hf Hf O O O Hf O O O Hf Hf Hf O Hf O O O Hf Hf O O Hf O O O O O Hf O Cs O O O Cs O O Ba Ba Ba Ba Ba O Ba", "tags": "010010110101110000001111100001100101110110010101000011100010001111111111211221122212122212112112111122211112121122222122212122222121121112112111111111111111111", "positions_angstrom": [[6.141, 8.973, 7.439], [7.814, 7.115, 12.166], [9.391, 1.949, 9.199], [10.166, 5.298, 6.393], [1.163, 7.967, 10.058], [6.963, 2.756, 8.552], [8.35, 3.193, 9.343], [9.793, 1.064, 12.712], [1.742, 6.793, 5.621], [4.671, 9.356, 10.711], [8.683, 5.002, 6.999], [9.078, 0.431, 11.318], [4.721, 6.131, 14.399], [1.194, 1.244, 17.262], [5.403, 3.307, 6.594], [3.148, 7.397, 7.798], [1.824, 9.548, 8.122], [3.17, 6.574, 6.393], [3.683, 3.306, 8.572], [4.172, 9.455, 9.188], [5.132, 0.377, 11.162], [7.285, 4.313, 13.286], [9.873, 4.714, 12.666], [2.409, 3.83, 9.569], [5.891, 8.34, 10.942], [0.199, 6.823, 6.143], [8.494, 9.266, 6.715], [4.538, 7.1, 5.665], [6.724, 8.22, 5.144], [5.32, 3.103, 10.668], [3.434, 8.678, 11.517], [7.877, 6.436, 6.778], [0.592, 8.653, 8.709], [1.958, 2.326, 10.067], [10.077, 9.801, 9.193], [9.048, 0.421, 9.702], [1.814, 8.726, 11.411], [4.862, 1.909, 11.695], [7.638, 0.006, 8.953], [8.609, 3.762, 12.521], [5.668, 6.664, 15.591], [3.407, 5.007, 6.645], [8.854, 4.558, 8.573], [4.841, 4.481, 14.152], [5.357, 8.448, 6.082], [3.174, 6.42, 14.692], [4.016, 9.436, 6.424], [3.284, 1.864, 12.153], [8.147, 7.855, 5.933], [7.968, 3.675, 6.314], [6.979, 1.038, 6.606], [7.304, 10.127, 7.427], [1.892, 1.448, 11.404], [5.047, 4.668, 10.113], [5.664, 2.179, 13.074], [4.506, 4.257, 7.56], [0.11, 7.644, 7.545], [5.345, 5.358, 8.474], [3.457, 4.775, 10.557], [3.329, 9.028, 7.873], [9.567, 7.525, 5.165], [6.842, 2.643, 6.942], [8.242, 3.629, 10.889], [9.951, 0.045, 13.892], [1.615, 10.355, 11.215], [6.122, 3.448, 14.043], [1.165, 4.75, 9.379], [10.327, 2.679, 20.374], [6.036, 5.654, 10.87], [6.291, 6.97, 11.8], [1.166, 7.902, 12.591], [0.65, 1.912, 12.318], [10.221, 3.685, 24.376], [3.25, 9.368, 19.008], [8.481, 8.18, 18.598], [10.219, 10.376, 22.851], [4.969, 9.258, 22.564], [6.752, 5.375, 20.74], [4.941, 6.702, 20.206], [4.968, 6.536, 22.365], [4.97, 4.006, 22.555], [6.717, 3.686, 24.374], [2.104, 1.4, 15.959], [8.469, 9.261, 22.558], [4.965, 1.624, 20.222], [6.719, 5.124, 22.845], [10.222, 6.492, 24.316], [10.217, 1.242, 24.328], [6.741, 2.706, 20.606], [1.468, 9.256, 22.559], [10.144, 5.338, 20.72], [3.191, 5.48, 20.615], [1.468, 7.784, 23.948], [3.198, 2.716, 20.208], [1.61, 1.613, 20.388], [8.47, 4.011, 22.562], [5.213, 6.83, 13.004], [2.065, 0.73, 18.569], [8.451, 5.4, 18.672], [6.712, 9.394, 19.011], [4.977, 1.285, 22.367], [8.469, 6.538, 22.362], [3.216, 8.932, 24.378], [6.746, 0.167, 20.689], [10.146, 7.877, 20.507], [3.16, 0.157, 20.749], [6.729, 4.11, 19.119], [1.469, 2.537, 23.953], [8.438, 6.786, 20.234], [4.968, 7.785, 23.951], [1.076, 5.525, 18.608], [0.592, 2.713, 17.723], [10.221, 5.122, 22.845], [3.22, 6.489, 24.32], [1.474, 6.533, 22.362], [10.217, 8.933, 24.375], [3.219, 10.37, 22.85], [5.01, 8.453, 16.362], [6.718, 6.492, 24.319], [6.719, 8.934, 24.377], [8.47, 1.29, 22.367], [10.089, 9.347, 19.036], [1.471, 4.004, 22.558], [4.585, 9.513, 14.807], [3.22, 3.683, 24.375], [3.22, 5.122, 22.845], [8.468, 7.788, 23.947], [4.971, 2.538, 23.949], [3.222, 1.241, 24.32], [8.455, 1.559, 20.262], [1.465, 1.284, 22.37], [6.707, 7.906, 20.43], [1.376, 8.433, 18.811], [6.719, 10.376, 22.852], [10.101, 4.175, 19.021], [8.397, 2.896, 18.608], [5.312, 5.496, 18.63], [8.47, 2.538, 23.954], [5.005, 8.144, 18.562], [8.383, 0.214, 18.76], [6.724, 1.243, 24.327], [10.282, 0.143, 20.598], [0.1, 10.517, 17.167], [1.466, 6.778, 20.214], [6.57, 9.599, 16.855], [7.072, 9.74, 13.474], [3.248, 7.915, 20.396], [6.553, 2.84, 15.437], [3.241, 9.166, 16.994], [8.56, 6.523, 15.842], [5.328, 2.767, 18.487], [4.951, 0.169, 18.828], [1.852, 9.403, 14.865], [4.63, 1.229, 16.35], [1.955, 5.281, 12.859], [3.216, 4.282, 18.042], [8.467, 1.289, 16.397], [8.766, 2.265, 13.142], [9.623, 6.257, 10.642]]}, "run_times": ["melt and quench of 2 cells with the learned potential PET-MAD, 64 runs (159 atoms): 1,975 to 6,452 s each on 4 vCPUs (AMD EPYC, Intel Xeon).", "r²SCAN relaxation, 127 runs (159 atoms): 155 to 1,009 s each on 16 vCPUs (AMD EPYC, Intel Xeon).", "HSE06 single point, 4 runs (159 atoms): 439 to 896 s each on 16 vCPUs (AMD EPYC, Intel Xeon).", "r²SCAN relaxation (159 atoms): 468 s on 16 vCPUs (AMD EPYC)."]}